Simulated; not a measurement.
{"formula": "V2MnFe", "space_group": "P4/mmm", "property": "Bader charges", "method": {"name": "r²SCAN, with Bader's analysis of the density", "program": "our DFT code", "known_error": "In our tests on over 100 crystals, our DFT code's and VASP's mean charges of an element differed by 0.01 e in the median, and by about 0.3 e at most, in perchlorates, where our DFT code's match a calculation with all the electrons."}, "notes": ["A Bader charge is not an oxidation state: in a salt it's usually smaller, and in an alloy it also counts how the atoms share the space.", "Our own script averages the atoms' charges, and gives any maximum of the density on a bond between two like atoms of a non-metal or metalloid to those atoms.", "Electrons between the atoms, as in an electride, count as an atom's unless the density has a maximum there.", "The remaining notes are on the crystal's structure and ground state.", "r²SCAN puts the magnetic metals Cr, Fe and Co too low in energy beside many of their compounds, so one that has been made can seem unstable, most of all where that element is among its competing phases.", "r²SCAN can give a metal moments that are too large, or that the real one lacks, and can choose the wrong order.", "r²SCAN's large moments on V made several metals' volumes over 5% too large in our tests."], "structure": {"cell": {"a": 4.217, "c": 2.976}, "sites": [["V", "2e", 0, 0.5, 0.5], ["Mn", "1a", 0, 0, 0], ["Fe", "1c", 0.5, 0.5, 0]], "relaxed_in": "r²SCAN", "starting_structure": "a calculated one from the Alexandria database"}, "values": {"mean_charges_e": {"V": 0.68, "Mn": -0.55, "Fe": -0.81}, "mean_basin_volumes_Å3": {"V": 11.4, "Mn": 14.8, "Fe": 15.4}}, "ground_state": {"method": "r²SCAN", "program": "our DFT code", "energy_above_hull_meV_per_atom": 14, "magnetic_order": "ferrimagnetic"}, "run_times": {"this_property": ["Our DFT code, r²SCAN single point with Bader charges (4 atoms, 3,872 k-points, spin-polarised): 94 s on 4 vCPUs (Intel Xeon)."]}}